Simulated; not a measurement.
{"formula": "BaAuSF", "space_group": "Cmme", "property": "point defect", "of": {"defect": "K on Ba's site"}, "method": {"name": "HSE06 supercell at one k-point, with the atoms held where r²SCAN left them after a search in PBEsol, and corrected for its size", "program": "VASP 6.6.1, with our DFT code for the band gap and the permittivities, and pydefect 0.10.1 for the correction"}, "notes": ["Charges from +1 to −1 were calculated, in a supercell of 48 atoms whose images lie 9.9 Å apart. There, at one mean-value k-point, away from Γ, VASP relaxed eight defect structures with PBEsol, and then, with r²SCAN, the best at each charge that the defect held. A relaxation stops, often at its first step in the second functional, once it is predicted to gain under 4 meV more in the first or 8 meV in the second, and that gain is counted. One that runs out of steps may have up to 50 meV left. The size correction (after Kumagai and Oba) uses a static permittivity of 10.0 to 11.9 by axis.", "Only the nearest neighbours are listed, so longer bonds may be left out.", "A shallow level's depth isn't the hybrid's own, since the model takes its mass and permittivity from the study in r²SCAN.", "The remaining notes are on the crystal's structure and ground state.", "In our tests on compounds of Rh, Ir, Pd, Pt or Au with oxygen or a halogen, the gap in r²SCAN was typically 30 to 50% narrower than HSE06's, which may itself be too wide.", "With spin–orbit coupling a gap in r²SCAN is usually too narrow, so it needn't be nearer the real one than the gap without."], "caution": "Some of these results are doubtful; see the notes after them.", "values": {"host_band_gap_eV": 2.36, "stable_charges": [0, -1], "transition_levels": [{"charges": "0/-1", "above_valence_band_eV": 0.05, "below_conduction_band_eV": 2.31, "kind": "shallow acceptor"}]}, "structure": {"cell": {"a": 6.247, "b": 6.217, "c": 9.185}, "sites": [["Ba", "4g", 0, 0.25, 0.3389], ["Au", "4e", 0.25, 0.25, 0], ["S", "4g", 0, 0.25, 0.8078], ["F", "4b", 0.25, 0, 0.5]], "relaxed_in": "r²SCAN", "starting_structure": "a guess, made by putting other elements into another crystal's structure, and relaxing or resizing it with learned potentials"}, "ground_state": {"method": "r²SCAN", "program": "our DFT code", "energy_above_hull_meV_per_atom": 0, "magnetic_order": "none"}, "notes_on_the_results": {"notes": ["VASP then ran HSE06 on two of the defect's structures and on the perfect cell, with the atoms held. Those are the states that were stable in r²SCAN or might become so, and the hybrid hasn't tested any other charge. The valence-band top is the perfect cell's highest level, moved by r²SCAN's step from its k-point to the true top, and the gap of 2.4 eV is HSE06's by our DFT code. These values leave out spin–orbit coupling, which narrows the ground state's gap by 0.19 eV.", "As the Fermi level rises through the gap, the defect's charge goes from 0 to −1. (0/−1) is shallow: no deeper state of its hole was found, and a hydrogen-like model with a calculated band mass of 0.43 free-electron masses binds it by roughly 0.05 eV. No positive state was found to be stable in the gap.", "Counting from the valence-band top, the study from r²SCAN's energies, in the same gap, has (0/−1) shallow, about 0.05 eV from the valence-band top by a hydrogen-like model.", "At a charge of −1, it has 4 F at 2.72 Å and 4 S at 3.43 to 3.47 Å, where Ba had 4 F at 2.65 Å and 4 S at 3.39 Å.", "In HSE06 some of the charge is in a band at a charge of 0, so that state is left out.", "These further numbers aren't settled. A state at a charge of 0 isn't counted, since some of the charge is in a band. If it is counted, then by HSE06's own states, at 0 and −1, (0/−1) lies 0.17 eV inside the valence band. The energy of so spread a hole depends on the cell. At its one k-point, the perfect crystal's highest filled level lies 0.52 eV below the valence-band top, and the hole gains up to 0.12 eV by exchange with itself."], "on_the_method": {"known_error": "Only two deep acceptors' levels were checked, which were 0.06 and 0.13 eV deeper than measured."}}, "run_times": {"this_property": ["Our DFT code, HSE06 single point with band energies (8 atoms, 75 k-points, bands at 2 k-points): 29 s on 16 vCPUs (AMD EPYC).", "Our DFT code, r²SCAN single point with band energies (8 atoms, 128 k-points, bands at 4 k-points): 15 s on 4 vCPUs (Intel Xeon).", "Our DFT code, r²SCAN DFPT Γ-point phonons, permittivity and Born charges with their ground state (8 atoms, 72 k-points, further k-points of its own for the field's response): 55 s on 16 vCPUs (AMD EPYC).", "pydefect, finite-size charge corrections, 9 runs: 2 s each on 4 vCPUs, summing to 18 s.", "Its runs, timed or not, include those on the perfect crystal, and the semilocal search for the defect's structures."]}}